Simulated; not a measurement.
{"formula": "YVO4", "space_group": "I4_1/amd", "property": "point defect", "of": {"defect": "Y on V's site"}, "method": {"name": "DD-RSH-CAM supercell at one k-point, with the atoms relaxed from where r²SCAN left them after a search in PBEsol, and corrected for its size, with r²SCAN's changes of energy in a larger supercell of 96 atoms", "program": "VASP 6.6.1, with our DFT code for the band gap and the permittivities, and pydefect 0.10.1 for the correction", "known_error": "This sort of defect wasn't checked systematically, but donors' levels deeper than 0.1 eV were 0.4 eV from measured ones on average, and anion vacancies' 0.2 eV; those tests had no larger supercell and no relaxation in the hybrid."}, "notes": ["Charges from +4 to −2 were calculated, in a supercell of 48 atoms whose images lie 9.5 Å apart. There, at one mean-value k-point, away from Γ, VASP relaxed 33 defect structures with PBEsol, and then, with r²SCAN, the best at each charge that the defect held. A relaxation stops, often at its first step in the second functional, once it is predicted to gain under 4 meV more in the first or 8 meV in the second, and that gain is counted. One that runs out of steps may have up to 50 meV left. The size correction (after Kumagai and Oba) uses a static permittivity of 9.3 to 14.9 by axis.", "The remaining notes are on the crystal's structure and ground state.", "In our tests on thirteen oxides of pentavalent V, the gap in r²SCAN was from 13% narrower than the measured one to 30% wider, and more often wider."], "caution": "Some of these results are doubtful; see the notes after them.", "structure": {"origin_choice": 2, "cell": {"a": 7.129, "c": 6.284}, "sites": [["Y", "4a", 0, 0.75, 0.125], ["V", "4b", 0, 0.25, 0.375], ["O", "16h", 0, 0.066, 0.2014]], "relaxed_in": "r²SCAN", "starting_structure": "a measured one from the Crystallography Open Database"}, "values": {"host_band_gap_eV": 6.31, "stable_charges": null, "transition_levels": [{"charges": "+4/+2", "above_valence_band_eV": 1.74, "below_conduction_band_eV": 4.57}, {"charges": "+2/+1", "above_valence_band_eV": 2.55, "below_conduction_band_eV": 3.76}, {"charges": "+1/-2", "above_valence_band_eV": null, "below_conduction_band_eV": null}]}, "ground_state": {"method": "r²SCAN", "program": "our DFT code", "energy_above_hull_meV_per_atom": 0, "magnetic_order": "none"}, "notes_on_the_results": {"notes": ["VASP then relaxed the perfect cell and eight of the defect's structures in DD-RSH-CAM, on the same lattice. The perfect cell's atoms moved by up to 0.02 Å, which gained 0.46 eV, and the defect's structures were given the same moves beforehand. The valence-band top is the perfect cell's highest level, moved by r²SCAN's step from its k-point to the true top. The gap of 6.31 eV is DD-RSH-CAM's by our DFT code on r²SCAN's structure, plus the 0.20 eV by which relaxing widened it at the cell's k-point. DD-RSH-CAM's share of exact exchange falls from 100% at short range to 25% at long range, which is the inverse of the crystal's electronic permittivity, and is half way between at 0.3 Å. Where a band edge is made of d levels whose shell isn't full, DD-RSH-CAM's gap can be far too wide: by 1 to 3 eV in the monoxides from MnO to NiO (Liu et al., 2020, J. Phys.: Condens. Matter 32, 015502). In our tests it is 0.7 eV too wide in TiO₂, whose shell is empty, and in LiCoO₂, whose cobalt has no moment, it is 6.5 eV where HSE06 gives 4.2.", "The study in r²SCAN has these doubts. The closed shell at a charge of 0 came out unstable beside a stable open one, from whose structure it wasn't started. So a lower form or spin of it may have been missed, and its energy and levels aren't settled. That charge may be the lowest in mid-gap, so the energy there isn't settled. The hybrid started only from its structures, so a level beside a charge of 0 isn't settled here either.", "With r²SCAN, VASP also relaxed the states that are stable or nearly so in a larger supercell, of 96 atoms whose images lie 11.9 Å apart, and corrected them likewise. That changed their energies by −0.38 eV at +4, +0.06 eV at +3, −0.05 eV at +2, 0.00 eV at +1, +0.02 eV at 0, +0.03 eV at −1 and −0.20 eV at −2. DD-RSH-CAM wasn't run in that cell, and its energies at those charges are given the same changes. A still larger cell might move a level by up to as much again, either way.", "As the Fermi level rises through the gap, the defect's charge seems to go from +4 to +2, then +1, then −2. (+4/+2) lies 1.74 eV above the valence-band top and 4.57 eV below the conduction-band bottom. It takes more than one electron at once (negative U), and there the charge +3 lies 0.24 eV higher. (+2/+1) lies 2.55 eV above the valence-band top and 3.76 eV below the conduction-band bottom. (+1/−2) isn't settled, and came out 3.18 eV above the valence-band top and 3.14 eV below the conduction-band bottom. It takes more than one electron at once (negative U), and there the charge 0 lies 0.59 eV higher and −1 lies 0.15 eV higher.", "Counting from the valence-band top, the study from r²SCAN's energies, in HSE06's gap of 4.5 eV, has (+4/+2) at 0.69 eV; (+2/+1) at 1.45 eV; (+1/−2) at 2.07 eV. That puts (+4/+2) 3.80 eV, (+2/+1) 3.04 eV and (+1/−2) 2.42 eV below HSE06's conduction-band bottom. Not all of that study's levels are settled.", "At a charge of −2, it has 4 O at 2.07 Å, where V had 4 O at 1.68 Å. At a charge of +1, with one unpaired electron and 94% of the atoms' spin on two O, it has 5 O at 2.03 to 2.40 Å, where V had 4 O at 1.68 Å (of which 1 O is now 2.52 Å away), and lies 1.5 Å off the site, and one O atom has moved 1.6 Å off its site, and two O have formed a bond of 1.31 Å. At a charge of +2, with two unpaired electrons and 97% of the atoms' spin on two O, it has 4 O at 2.03 to 2.24 Å, where V had 4 O at 1.68 Å (of which 2 O are now 2.95 to 3.34 Å away), and lies 2.0 Å off the site, and one O atom has moved 1.3 Å off its site, and two O have formed a bond of 1.19 Å. At a charge of +4, it has 8 O at 2.21 to 2.48 Å, where V had 4 O at 1.68 Å, and lies 2.1 Å off the site, and 2 O atoms have moved 1.4 to 1.6 Å off their sites, and two O have formed a bond of 1.40 Å.", "At a charge of 0 it can rearrange, but the best such structure that was found misses being stable by 0.59 eV where it comes nearest: it has 4 O at 2.04 to 2.20 Å, where V had 4 O at 1.68 Å, and lies 1.2 Å off the site, and one O atom has moved 1.6 Å off its site, and two O have formed a bond of 1.45 Å.", "The defect's own relaxation in DD-RSH-CAM gained 0.28 eV at +4, 0.21 eV at +3, 0.30 eV at +2, 0.13 eV at +1, 0.11 eV at 0, 0.08 eV at −1 and 0.03 eV at −2.", "The following capture's numbers are only for information, and aren't settled, since one of its two states isn't counted as stable. At a charge of −1 the defect can capture an electron from the conduction-band bottom, which frees 3.29 eV. The atoms then move, by 4.1 amu^½ Å in mass-weighted distance, and give 1.46 eV to phonons, so the emission peaks at 1.83 eV. Of that relaxation, 0.42 eV is the correction for the cell's size, mostly for the ions' polarisation beyond it. The motion and its forces are only those within the cell. By the forces that set off that motion, the phonons' mean energy is 44 meV, and so the Huang–Rhys factor is 33. That makes the band 0.60 eV wide at half its height in the cold, and 0.72 eV at 300 K. The two states' parabolas cross 0.57 eV up, which is the classical barrier to capture without light. Any error in DD-RSH-CAM's gap passes into these energies. This capture is at the level (−1/−2), 3.02 eV above the valence-band top and 3.29 eV below the conduction-band bottom. That isn't among the levels above, since the state at a charge of −1 misses being stable by 0.15 eV where it comes nearest. In that state, with one unpaired electron and 86% of the atoms' spin on one O, it has 4 O at 2.03 to 2.21 Å, where V had 4 O at 1.68 Å, and lies 0.3 Å off the site.", "Each charge's spin was chosen at a k-point that splits degenerate levels, and in PBEsol unless another came close there, so a higher one may be the true one. At a charge of +2 and +4 it has moved so far that it is really an interstitial beside a vacancy. This Y has no valence electron left to give once the defect's charge is −2, so at +4 the further holes are on the host's atoms. Only the nearest neighbours are listed, so longer bonds may be left out.", "The remaining notes are on the crystal's structure and ground state.", "Only estimates put some other structures of this formula higher, so one may still be lower. They rest on stored DFT results in our DFT code's r²SCAN and our DFT code's r²SCAN+rVV10, shifted by a fit to the scale of our DFT code's r²SCAN. Only the shift depends on structures that a learned potential relaxed."]}, "run_times": {"this_property": ["Our DFT code, r²SCAN DFPT permittivity and Born charges with their ground state (12 atoms, 4×4×4 k-mesh, further k-points of its own for the field's response): 10 s on 4 vCPUs (Intel Xeon 6975P-C).", "Our DFT code, RPA@r²SCAN dielectric matrix at one q-point with its ground state (12 atoms, 4 k-points, 666 empty bands, 150 eV screening cutoff): 7 s on 16 vCPUs (AMD EPYC).", "Our DFT code, DD-RSH-CAM single point (12 atoms, 32 k-points): 12 s on 16 vCPUs (AMD EPYC).", "Our DFT code, DD-RSH-CAM's screened stand-in single point with band energies (12 atoms, 32 k-points, bands at 1 k-point): 15 s on 16 vCPUs (AMD EPYC).", "Our DFT code, r²SCAN single point (12 atoms, 4×4×4 k-mesh): 3 s on 4 vCPUs (Intel Xeon 6975P-C).", "Our DFT code, HSE06 single point with band energies (12 atoms, 32 k-points, bands at 1 k-point): 10 s on 16 vCPUs (AMD EPYC 9R45).", "Our DFT code, r²SCAN single point with band energies (12 atoms, 5×5×5 k-mesh, bands at 4 k-points): 7 s on 4 vCPUs (Intel Xeon 6975P-C).", "Our DFT code, r²SCAN DFPT Γ-point phonons, permittivity and Born charges with their ground state (12 atoms, 4×4×4 k-mesh, further k-points of its own for the field's response): 44 s on 4 vCPUs (Intel Xeon).", "pydefect, finite-size charge corrections, 58 runs: 2 to 5 s each on 4 vCPUs, summing to 2.2 min.", "Its runs, timed or not, include those on the perfect crystal, and the semilocal search for the defect's structures."]}}